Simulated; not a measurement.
{"formula": "Nd3SbO7", "space_group": "Cmcm", "property": "band gap under pressure", "method": {"name": "r²SCAN, from cells of slightly less and more volume with the shape and atoms relaxed, at 0 K", "program": "our DFT code", "known_error": "In our tests of r²SCAN on nine mostly stiff crystals without moments, the gap's dE/d ln V was on average 1.0 eV from the measured one and its dE/dP 7 meV per GPa, though a soft crystal's error per GPa can be many times that; none of those tests used our PAW files with 4f in the core."}, "notes": ["With 4f held in the core, the band edges are those of the other electrons, and the real crystal may have a 4f level between them.", "The slopes leave out spin–orbit coupling, which can change them.", "The remaining notes are on the crystal's structure and ground state.", "Nd is calculated as trivalent, with its 4f electrons held in the core, so their moment and levels are left out. Its PAW file is pslibrary's, regenerated with an added f projector that was set by agreement with VASP.", "The gap in r²SCAN is usually too narrow, but the 4f levels that are left out, above all Pr's and Tb's, can really lie inside a wide gap, and make the real one narrower still.", "The ground state's values with spin–orbit coupling are our DFT code's without it, plus the changes that VASP finds in r²SCAN, since our DFT code can't add it with our PAW files that hold 4f electrons in the core."], "structure": {"cell": {"a": 10.939, "b": 7.546, "c": 7.664}, "sites": [["Nd", "4a", 0, 0, 0], ["Nd", "8g", 0.2267, 0.2939, 0.25], ["Sb", "4b", 0, 0.5, 0], ["O", "4c", 0, 0.4206, 0.25], ["O", "8g", 0.1317, 0.0212, 0.25], ["O", "16h", 0.1258, 0.3144, 0.5345]], "relaxed_in": "r²SCAN", "starting_structure": "a calculated one from the Materials Project"}, "values": {"gap_slope_with_pressure_meV_per_GPa": 33.3, "gap_slope_with_log_volume_eV": -4.58, "least_direct_gap_slope_with_log_volume_eV": -4.64, "hydrostatic_bulk_modulus_GPa": 137}, "ground_state": {"method": "r²SCAN", "program": "our DFT code", "energy_above_hull_meV_per_atom": 0, "band_gap_eV": 3.65, "band_gap_with_spin_orbit_eV": 3.64, "magnetic_order_without_4f_moments": "none"}, "notes_on_the_results": {"notes": ["With 2% less and more volume (steps of 0.02 in ln V), and the shape and atoms relaxed, the pressure changes by +2.84 and −2.66 GPa, which is a bulk modulus of 137 GPa. Each 1% of volume changes a by 0.16%, b by 0.50% and c by 0.33%.", "The r²SCAN gap changes by +90 meV when squeezed and by −93 meV when stretched, so dE/d ln V is −4.58 eV and dE/dP is 33.3 meV per GPa.", "The least direct gap changes by +91 meV when squeezed and by −95 meV when stretched, so its dE/d ln V is −4.64 eV and its dE/dP is 33.8 meV per GPa."]}, "run_times": {"this_property": ["Our DFT code, r²SCAN relaxation in a fixed cell, 6 runs (22 atoms, 128 k-points): from 12 s (1 step) to 28 s (4 steps) on 16 vCPUs (AMD EPYC), summing to 2.0 min.", "Our DFT code, r²SCAN single point with band energies, 3 runs (22 atoms, 36 k-points, bands at 36 k-points): 9 to 10 s each on 16 vCPUs (AMD EPYC), summing to 29 s.", "Together these used 39 vCPU-minutes."]}}